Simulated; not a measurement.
{"formula": "Cr2PaIO8", "space_group": "Cmmm", "property": "relaxed structure and formation energy", "method": {"name": "r²SCAN", "program": "dft", "known_error": "On compounds of Pa to Cm in our tests, with or without rVV10, it missed over 50 measured formation enthalpies by 0.07 to 0.08 eV per atom and 147 volumes by 2.2% on average. Its competing phases and elements may have used any of our builds. Put on one zero, their energies agreed within 0.13 meV per atom in nine of ten, but about one magnetic run in fifty ended in another state."}, "notes": ["A learned potential took the relaxation's first steps, and DFT finished it. No distortion of lower symmetry was looked for, except any that an order of spins or orbitals brings, so the crystal may be unstable against one.", "The values with spin–orbit coupling rest on a further run, with no atom moved and the spins started along c. All the others leave it out. With Pa to Cm we haven't tested the coupling's effect on the formation energy against measurement, and it can differ much between functionals and between programs.", "The hull is built from a list of measured and predicted phases of these elements, in the same method. Most of those were relaxed by a learned potential and then loosely by DFT, which in a few left the potential's cell as it was.", "In our tests the cohesive energies of 22 transition metals missed by 0.4 eV per atom on average, and a compound carries its elements' errors in proportion.", "In our tests the cohesive energies of Th to Cm missed by up to 1 eV per atom.", "A label such as O1 counts that element's sites, in the structure's order.", "Our list of phases has no other structure of this formula, so none was compared.", "Few compounds of Pa have been made, so a missing competing phase is likelier than usual.", "Protactinium has no stable isotope, so this crystal is radioactive.", "Its gap is called direct or indirect in the zone of the magnetic cell, which is twice as large as the crystal's primitive cell and folds its bands.", "r²SCAN can choose the wrong magnetic order, or give one to a crystal that really has none."], "caution": "Some of these results are doubtful; see the notes after them.", "values": {"formation_energy_eV_per_atom": -2.056, "energy_above_hull_meV_per_atom": 204, "cohesive_energy_eV_per_atom": 5.17, "band_gap_eV": 1.64, "gap_is_direct": false, "least_direct_gap_eV": 2.07, "density_g_per_cm3": 6.7, "volume_Å3_per_atom": 12.19, "magnetic_order": "antiferromagnetic", "kind_of_order_is_decided_in_this_method": true, "net_moment_μB_per_formula_unit": 0.0, "formation_energy_with_spin_orbit_eV_per_atom": -2.059, "band_gap_with_spin_orbit_eV": 1.56, "dimensions_of_bonding": 3, "is_polar": false, "nearest_neighbours_Å": {"Cr–O": 1.97, "I–O": 2.09, "Pa–O": 2.11}, "neighbours": {"Cr": "6 O (2 at 1.97, 2 at 2.02 and 2 at 2.09 Å) [CrO₆ octahedron, angles 71 to 107°]", "Pa": "6 O (2 at 2.11 and 4 at 2.19 Å) [PaO₆ octahedron, angles 77 to 103°]", "I": "6 O at 2.09 Å [IO₆ octahedron, angles 81 to 99°]", "O1": "2 Cr at 2.09 Å and 1 Pa at 2.11 Å", "O2": "2 Cr at 2.02 Å and 1 I at 2.09 Å", "O3": "1 Cr at 1.97 Å, 1 I at 2.09 Å and 1 Pa at 2.19 Å"}, "shortest_distances_of_other_pairs_Å": {"Cr–Cr": 3.2, "Cr–Pa": 3.73}, "lowest_mixture_of_other_formulas": [{"formula": "CrO2", "space_group": "P4_2/mnm", "share_of_atoms": 0.446, "formation_energy_eV_per_atom": -2.185, "structure_is_from": "the Materials Project"}, {"formula": "Pa2O5", "space_group": "R-3m", "share_of_atoms": 0.292, "formation_energy_eV_per_atom": -3.848, "structure_is_from": "our own calculations"}, {"formula": "Cr(IO3)3", "space_group": "P6_3", "share_of_atoms": 0.232, "formation_energy_eV_per_atom": -0.698, "structure_is_by_analogy": true}, {"formula": "I2", "share_of_atoms": 0.03}], "energy_above_that_mixture_meV_per_atom": 204}, "structure": {"cell": {"a": 6.643, "b": 6.665, "c": 6.607}, "sites": [["Cr", "4k", 0, 0, 0.2577], ["Pa", "2b", 0.5, 0, 0], ["I", "2c", 0.5, 0, 0.5], ["O", "4g", 0.1825, 0, 0], ["O", "4h", 0.1851, 0, 0.5], ["O", "8n", 0, 0.2955, 0.2597]], "relaxed_in": "r²SCAN", "before_relaxation": {"source": "a calculated one from the Alexandria database", "space_group": "Cmmm", "cell": {"a": 6.719, "b": 6.779, "c": 6.666}, "sites": [["Cr", "4k", 0, 0, 0.2563], ["Pa", "2b", 0.5, 0, 0], ["I", "2c", 0.5, 0, 0.5], ["O", "4g", 0.1838, 0, 0], ["O", "4h", 0.1875, 0, 0.5], ["O", "8n", 0, 0.2982, 0.2584]]}}, "notes_on_the_results": {"notes": ["Through its 6 O, Cr shares edges with 2 Cr, and corners with 4 Pa and 4 I. Through its 6 O, Pa shares edges with 2 I, and corners with 8 Cr. Through its 6 O, I shares edges with 2 Pa, and corners with 8 Cr.", "The formation energy is relative to antiferromagnetic bcc Cr, tetragonal Pa, solid I₂ and O₂ molecules.", "Without a U, the gap in r²SCAN of a compound with moments on an open d shell can be several times too narrow."]}, "run_times": {"relaxation_and_ground_state": ["The learned potential PET-OMat, first guess at the structure, which DFT may not use (12 atoms): 10 s on 4 vCPUs (AMD EPYC).", "r²SCAN single point, 16 runs: from 2 s (12 atoms, 72 k-points, light settings) to 52 s (12 atoms, 256 k-points, spin-polarised) on 4 vCPUs, summing to 5.4 min.", "r²SCAN single point (24 atoms, 128 k-points, spin-polarised): 27 s on 16 vCPUs (Intel Xeon).", "r²SCAN relaxation (12 atoms, 72 k-points, spin-polarised, 6 steps): 12 s on 16 vCPUs (Intel Xeon).", "r²SCAN single point with band energies, 4 runs (24 atoms, spin-polarised): from 11 s (128 k-points, bands at 7 k-points) to 48 s (128 k-points, bands at 72 k-points) on 16 vCPUs, summing to 1.8 min.", "r²SCAN+SOC single point with band energies (24 atoms, 3×3×3 k-mesh, bands at 14 k-points): 27 s on 16 vCPUs (Intel Xeon).", "Together these used 68 vCPU-minutes."]}}